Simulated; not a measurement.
{"formula": "Li2Ba3Si2", "space_group": "Pbcm", "property": "electric field gradients and quadrupole couplings", "method": {"name": "r²SCAN", "program": "dft", "known_error": "In our tests on 74 crystals, 83 quadrupole couplings of various elements lay typically 10% from the measured ones, and within 25% four times in five, though small ones can be far off."}, "notes": ["The gradients are for atoms at rest. Vzz is the tensor's principal value of largest size. A coupling is the size of eQVzz/h, for the isotope's tabulated quadrupole moment Q (Stone, IAEA, INDC(NDS)-0833, 2021). A site's number counts its element's sites in the structure's order."], "caution": "Some of these results are doubtful; see the notes after them.", "values": {"sites": {"Li": {"Vzz_1e21_V_per_m2": 0.33, "asymmetry": 0.04, "Vzz_axis": "at 89° to its shortest bond (to Si)", "isotope": "7Li", "quadrupole_coupling_size_MHz": 0.318, "highest_NQR_line_MHz": 0.159}, "Ba1": {"Vzz_1e21_V_per_m2": -4.3, "asymmetry": 0.8, "isotope": "137Ba", "quadrupole_coupling_size_MHz": 24.5, "highest_NQR_line_MHz": 13.5}, "Ba2": {"Vzz_1e21_V_per_m2": -8.09, "asymmetry": 0.79, "isotope": "137Ba", "quadrupole_coupling_size_MHz": 46.2, "highest_NQR_line_MHz": 25.4}, "Si1": {"Vzz_1e21_V_per_m2": -0.97, "asymmetry": 0.81}, "Si2": {"Vzz_1e21_V_per_m2": -1.61, "asymmetry": 0.02}}}, "structure": {"cell": {"a": 6.278, "b": 8.993, "c": 15.028}, "sites": [["Li", "8e", 0.0984, 0.0293, 0.0834], ["Ba", "4d", 0.1595, 0.737, 0.25], ["Ba", "8e", 0.3951, 0.1285, 0.6055], ["Si", "4c", 0.8626, 0.25, 0], ["Si", "4d", 0.324, 0.0883, 0.25]], "relaxed_in": "r²SCAN", "starting_structure": "a calculated one from the Alexandria database"}, "ground_state": {"method": "r²SCAN", "program": "dft", "energy_above_hull_meV_per_atom": 24, "magnetic_order": "none"}, "notes_on_the_results": {"notes": ["Among the atoms of Li, Vzz lies along 4 different directions.", "Where the asymmetry is near 1, Vzz's sign and axis say little.", "The remaining notes are on the crystal's structure and ground state.", "In r²SCAN, a gap as narrow as this crystal's is often half the real one, or less."]}, "run_times": {"this_property": ["r²SCAN single point with electric field gradients (28 atoms, 48 k-points): 12 s on 16 vCPUs (Intel Xeon)."]}}